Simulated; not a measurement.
{"formula": "Sr8Ca3", "space_group": "C2/m", "property": "orbital make-up of the electronic states", "method": {"name": "r²SCAN, with Löwdin's projections of the states", "program": "our DFT code", "known_error": "In our tests on 61 crystals, our DFT code and VASP agreed within 0.05 eV on a centre and 1 point on a share nine times in ten, but another choice of orbitals often changes a share by 10 to 60% of itself, and typically moves a centre by 0.1 eV, or by 0.3 for an early metal's d and 0.7 for a metal's p."}, "notes": ["Our DFT code projects the states on free atoms' orbitals, made orthogonal by Löwdin's method, and our own script averages over energy, so counts and shares are approximate.", "Densities of states are of both spins, and are converged to about 5%, except beside narrow peaks and in dips. Those at the Fermi level are averaged over about 0.1 eV, so beside a steep edge they take in its tail.", "The rest of the states lies in shells that aren't named, such as most elements' outer s, or in no orbital, as between the atoms. Most metals' empty p shells aren't projected on, so their neighbours' counts and shares take in part of that weight.", "The empty d shells of Sr and Ca are projected on for the shares, and not for the counts.", "The d shells of Sr and Ca are wide enough to take in part of the neighbours' states, so their weight at the Fermi level can be too high."], "caution": "The crystal's structure or ground state is in some doubt; see the notes after the results.", "values": {"states_at_the_fermi_level_per_eV_per_atom": 0.9, "mean_states_per_eV_per_atom_in_ranges_from_the_fermi_level": {"−1.5 to 0 eV": 0.83, "−0.3 to 0 eV": 0.9, "0 to 0.3 eV": 1.2, "0 to 1.5 eV": 1.8}, "shares_at_the_fermi_level_percent": {"Sr 4d": 59, "Ca 3d": 13, "the rest": 28}, "states_at_the_fermi_level_per_eV_per_atom_of_its_element": {"Sr 4d": 0.72, "Ca 3d": 0.44}}, "structure": {"cell": {"a": 13.349, "b": 5.924, "c": 15.234, "beta": 105.23}, "sites": [["Sr", "4i", 0.1814, 0, 0.2735], ["Sr", "4i", 0.2732, 0, 0.9089], ["Sr", "4i", 0.366, 0, 0.5448], ["Sr", "4i", 0.4539, 0, 0.1828], ["Ca", "2a", 0, 0, 0], ["Ca", "4i", 0.0907, 0, 0.6333]], "relaxed_in": "r²SCAN", "starting_structure": "a calculated one from the Alexandria database"}, "ground_state": {"method": "r²SCAN", "program": "our DFT code", "energy_above_hull_meV_per_atom": 24, "magnetic_order": "ferromagnetic", "kind_of_order_is_decided_in_this_method": false}, "notes_on_the_results": {"notes": ["This analysis names no shell of its elements.", "Within 1.5 eV of the Fermi level the density of states, per eV and atom and averaged over about 0.1 eV, is highest (2.22) at +0.95 eV. Within 1.5 eV of the Fermi level it is lowest (0.59) at the lower end of that range.", "The remaining notes are on the crystal's structure and ground state.", "The magnetic order is undecided, since the lowest states are too close to rank with confidence. DFT often gives a metal weak moments that the real one lacks, so this one's may not be real."]}, "run_times": {"this_property": ["Our DFT code, r²SCAN single point with density of states (11 atoms, 7×7×7 k-mesh, 12×12×12 k-mesh for the density of states, spin-polarised): 6.9 min on 16 vCPUs (AMD EPYC)."]}}